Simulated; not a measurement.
{"case": "Mn in place of Al or Ga at the interface of Al₀.₅Ga₀.₅As on GaAs(001)", "method": "The results below are calculated by density functional theory, and not measured. Each follows the name of its functional. The learned potential PET-MAD relaxed 94 starting structures. From its lowest and displacements of the best, r²SCAN in our DFT code (PAW, 500 eV, Gaussian smearing of 0.1 eV) relaxed 20 to 0.02 eV/Å on a shifted 3×3 k-mesh, and gave the listed sites' values on 7×7. The cell keeps the clean superlattice's size. HSE06, also in our DFT code, ran on the whole cell at r²SCAN's structures. Its value is its difference from r²SCAN on 2×2, added to r²SCAN's. Taking that on 2×2 with another shift instead moves the energies and shifts that are given by up to 0.01 eV. Band edges are the bulk crystal's in the same functional, placed in the cell by the potential at its atoms. A site has spin only where a moment is given, but HSE06 also allows it on the others that have no wide gap. Nothing has spin–orbit coupling.", "check_against_measurements": "Eight partition energies, of B, P and As between Si or Ge and SiGe and of Be and Zn at junctions on GaAs and InP, were compared with values worked out from measured concentrations, after scaling to the measured alloy where that differed. r²SCAN had the preferred side right in all eight and missed them by 0.05 eV (root mean square), and HSE06 by 0.07 eV, against 0.12 eV for guessing no preference. Arsenic was tested only against Ge, and the values on Si are means over two ordered alloys, of which that with 25% Ge gave P no preference. No measurement tested the segregation energies to the interface itself, the shifts, the offsets, any interstitial, any other dopant or host, or any other sort of junction.", "numerical_checks": "In 13 cases at such junctions, r²SCAN single points in VASP came within 0.02 eV of our DFT code's for one segregation energy each and any shift, and a finer k-mesh moved those by up to 0.02 eV. A longer search found no lower site for that energy. In eight more, with Li, Na, Cu, Br, Tl, Pb, Sc and Cd, r²SCAN in VASP came within 0.03 eV.", "limits": "This is one ordered interface at 0 K, with one dopant atom in each cell. It has no steps, dislocations, vacancies, clusters or second phases, which can dominate a real sample, and nothing tests whether so much of the dopant would dissolve.", "interface": "Calculated figures here are r²SCAN's, unless another method is named. The cell is a coherent (001) superlattice of 28 Å of GaAs and 28 Å of Al₀.₅Ga₀.₅As, in the zinc-blende structure, at r²SCAN's lattice constant of GaAs (a = 5.667 Å). The Al₀.₅Ga₀.₅As is compressed by 0.1% in the plane. The Al₀.₅Ga₀.₅As is an ordered stand-in for the random alloy, in which every As has two Al and two Ga neighbours. Its cations have the CuAu order, along an axis in the interface's plane. The two crystals share a plane of As at each interface, which is counted with the crystal below it. The atoms and the period were relaxed in r²SCAN from the ideal lattice's sites. No intermixed or stepped interface was tried, and there are no dislocations.", "definitions": "The segregation energy is that of the cell with Mn on the lowest site found at the interface, less that with it on the lowest found in one side's interior, both in place of Al or Ga. It is negative where the dopant prefers the interface, which reaches from about 4.5 Å under the boundary to 3.6 Å over it. The boundary is the height at which GaAs, below, meets Al₀.₅Ga₀.₅As. The energies in sites count from that lowest site at the interface. Every cell is neutral and has one dopant, so in an interior too the dopants form a sheet. Its carriers can pass to the other side, 1 to 2 nm away, so that reference isn't a bulk crystal's at a set Fermi level. The shift is the rise that the dopant gives to the bands of Al₀.₅Ga₀.₅As against those of GaAs, from the electrostatic potential at each side's deep atoms, followed along its slope to the boundary. Only one of the cell's two interfaces is doped. An offset is the edge of Al₀.₅Ga₀.₅As less that of GaAs. Sites that replace different atoms are compared at the chemical potentials that the crystals GaAs and AlGaAs₂ set. It wasn't tried in place of As or as an interstitial, where it may lie lower.", "warnings": ["There is no value at a lower density, so how far the results are from a lone dopant's is untested."], "dopant_density_in_1e14_per_cm2": 1.56, "segregation_energy_eV": {"from the interior of GaAs": {"r2SCAN": 0.02, "HSE06": 0.02}, "from the interior of Al₀.₅Ga₀.₅As": {"r2SCAN": -0.04, "HSE06": -0.04}}, "band_offset_shift_eV": {"r2SCAN": null, "HSE06": null}, "lowest_site_at_the_interface": {"relaxed_in": "r2SCAN", "place": "the fourth atomic layer of GaAs", "sort": "in place of Ga", "height_over_the_boundary_A": -4.3, "neighbours": "4 As at 2.47 to 2.48 Å", "replaces_atom": 65, "moment_muB": {"r2SCAN": 4.0}}, "partition_energy_eV": {"inside Al₀.₅Ga₀.₅As less inside GaAs": {"r2SCAN": 0.06, "HSE06": 0.06}}, "band_offsets_eV": {"r2SCAN": {"clean": {"valence": -0.25, "conduction": 0.26}}, "HSE06": {"clean": {"valence": -0.25, "conduction": 0.24}}}, "sites": [{"relaxed_in": "r2SCAN", "place": "the interior of GaAs", "sort": "in place of Ga", "height_over_the_boundary_A": -15.6, "neighbours": "4 As at 2.48 Å", "replaces_atom": 33, "moment_muB": {"r2SCAN": 4.0}, "counts_as_the_interface": false, "energy_eV": {"r2SCAN": -0.02, "HSE06": -0.02}}, {"relaxed_in": "r2SCAN", "place": "the eighth atomic layer of GaAs", "sort": "in place of Ga", "height_over_the_boundary_A": -9.9, "neighbours": "4 As at 2.48 Å", "replaces_atom": 49, "moment_muB": {"r2SCAN": 4.0}, "counts_as_the_interface": false, "energy_eV": {"r2SCAN": -0.02}}, {"relaxed_in": "r2SCAN", "place": "the fourth atomic layer of GaAs", "sort": "in place of Ga", "height_over_the_boundary_A": -4.3, "neighbours": "4 As at 2.47 to 2.48 Å", "replaces_atom": 65, "moment_muB": {"r2SCAN": 4.0}, "counts_as_the_interface": true, "energy_eV": {"r2SCAN": 0.0, "HSE06": 0.0}, "band_offset_shift_eV": {"r2SCAN": null, "HSE06": null}}, {"relaxed_in": "r2SCAN", "place": "the second atomic layer of GaAs", "sort": "in place of Ga", "height_over_the_boundary_A": -1.4, "neighbours": "4 As at 2.47 to 2.48 Å", "replaces_atom": 73, "moment_muB": {"r2SCAN": 4.0}, "counts_as_the_interface": true, "energy_eV": {"r2SCAN": 0.01, "HSE06": 0.02}, "band_offset_shift_eV": {"r2SCAN": null, "HSE06": null}}, {"relaxed_in": "r2SCAN", "place": "the first atomic layer of Al₀.₅Ga₀.₅As", "sort": "in place of Al", "height_over_the_boundary_A": 1.4, "neighbours": "4 As at 2.47 to 2.48 Å", "replaces_atom": 81, "moment_muB": {"r2SCAN": 4.0}, "counts_as_the_interface": true, "energy_eV": {"r2SCAN": 0.01}, "band_offset_shift_eV": {"r2SCAN": null}}, {"relaxed_in": "r2SCAN", "place": "the first atomic layer of Al₀.₅Ga₀.₅As", "sort": "in place of Ga", "height_over_the_boundary_A": 1.4, "neighbours": "4 As at 2.48 to 2.49 Å", "replaces_atom": 83, "moment_muB": {"r2SCAN": 4.0}, "counts_as_the_interface": true, "energy_eV": {"r2SCAN": 0.02}, "band_offset_shift_eV": {"r2SCAN": null}}, {"relaxed_in": "r2SCAN", "place": "the interior of Al₀.₅Ga₀.₅As", "sort": "in place of Ga", "height_over_the_boundary_A": 12.8, "neighbours": "4 As at 2.49 Å", "replaces_atom": 115, "moment_muB": {"r2SCAN": 4.1}, "counts_as_the_interface": false, "energy_eV": {"r2SCAN": 0.04, "HSE06": 0.04}}, {"relaxed_in": "r2SCAN", "place": "the interior of Al₀.₅Ga₀.₅As", "sort": "in place of Al", "height_over_the_boundary_A": 12.8, "neighbours": "4 As at 2.48 Å", "replaces_atom": 113, "moment_muB": {"r2SCAN": 4.0}, "counts_as_the_interface": false, "energy_eV": {"r2SCAN": 0.05}}], "change_in_an_electrons_potential_energy": {"about": "In r²SCAN, with the dopant on that lowest site: the median over the other atoms in slices of 4 Å, against the deep atoms of GaAs.", "height_over_the_boundary_A": [-26, -22, -18, -14, -10, -6, -1, 2, 6, 10, 14, 18, 22, 26, 28], "eV": [-0.02, -0.02, -0.02, -0.01, 0.03, 0.1, 0.11, 0.06, 0.04, 0.03, 0.01, 0.01, 0.0, -0.01, -0.01]}, "why_null": ["For r²SCAN's shift, HSE06's shift and a shift in sites: the doped cell has a partly filled band or bent bands, so that the shift depends on where it's read."], "structures": {"about": "Cartesian positions in Å, both relaxed in r²SCAN. The doped one has the lowest site at the interface, and began from PET-MAD's relaxed structure. Atoms count from 1.", "cell": [[8.0147, 0.0, 0.0], [0.0, 8.0147, 0.0], [0.0, 0.0, 56.7324]], "boundary_z": 27.62, "clean": ["Ga 0.001 0.000 0.704", "Ga 4.008 4.008 0.704", "Ga 4.007 0.001 0.701", "Ga 0.001 4.008 0.701", "As 2.005 0.001 2.119", "As 6.013 4.009 2.119", "As 6.011 -0.002 2.119", "As 2.004 4.005 2.119", "Ga 2.004 2.003 3.536", "Ga 6.013 6.011 3.536", "Ga 2.005 6.011 3.534", "Ga 6.011 2.003 3.533", "As 4.008 2.004 4.951", "As 0.002 6.010 4.951", "As 4.009 6.010 4.951", "As 0.000 2.002 4.951", "Ga 0.001 -0.001 6.368", "Ga 4.008 4.007 6.368", "Ga 4.008 0.000 6.367", "Ga 0.001 4.006 6.367", "As 2.005 0.000 7.784", "As 6.012 4.008 7.785", "As 6.012 0.000 7.784", "As 2.005 4.006 7.784", "Ga 2.004 2.003 9.201", "Ga 6.012 6.011 9.202", "Ga 2.005 6.011 9.200", "Ga 6.010 2.004 9.200", "As 4.008 2.005 10.618", "As 0.001 6.011 10.617", "As 4.008 6.012 10.618", "As -0.001 2.004 10.617", "Ga -0.001 0.000 12.034", "Ga 4.007 4.008 12.035", "Ga 4.006 0.001 12.034", "Ga 0.000 4.008 12.034", "As 2.003 0.002 13.451", "As 6.010 4.010 13.451", "As 6.010 0.003 13.450", "As 2.003 4.009 13.451", "Ga 2.001 2.006 14.867", "Ga 6.009 6.014 14.867", "Ga 2.002 6.013 14.868", "Ga 6.008 2.006 14.867", "As 4.005 2.007 16.284", "As -0.002 6.013 16.284", "As 4.006 6.014 16.284", "As -0.003 2.006 16.284", "Ga -0.002 0.002 17.700", "Ga 4.005 4.010 17.701", "Ga 4.004 0.003 17.701", "Ga -0.003 4.010 17.700", "As 2.000 0.003 19.118", "As 6.008 4.011 19.118", "As 6.008 0.004 19.117", "As 2.000 4.010 19.117", "Ga 2.001 2.007 20.535", "Ga 6.008 6.015 20.534", "Ga 2.001 6.014 20.534", "Ga 6.008 2.007 20.534", "As 4.004 2.006 21.951", "As -0.003 6.013 21.950", "As 4.004 6.014 21.951", "As -0.003 2.007 21.951", "Ga -0.002 0.002 23.366", "Ga 4.005 4.010 23.366", "Ga 4.005 0.002 23.368", "Ga -0.003 4.010 23.368", "As 2.000 0.000 24.783", "As 6.007 4.008 24.783", "As 6.011 0.001 24.783", "As 2.003 4.008 24.783", "Ga 2.004 2.004 26.198", "Ga 6.011 6.012 26.198", "Ga 2.004 6.011 26.201", "Ga 6.012 2.004 26.201", "As 4.006 2.003 27.619", "As -0.002 6.011 27.619", "As 4.009 6.009 27.619", "As 0.003 2.003 27.619", "Al 0.002 -0.001 29.036", "Al 4.009 4.006 29.037", "Ga 4.009 -0.001 29.037", "Ga 0.001 4.007 29.036", "As 2.002 -0.002 30.456", "As 6.010 4.006 30.456", "As 6.015 -0.003 30.457", "As 2.007 4.004 30.457", "Al 2.006 2.000 31.876", "Al 6.012 6.009 31.876", "Ga 2.005 6.008 31.878", "Ga 6.013 2.002 31.878", "As 4.007 2.003 33.297", "As -0.002 6.010 33.297", "As 4.012 6.006 33.297", "As 0.006 1.998 33.297", "Al 0.002 -0.003 34.717", "Al 4.009 4.004 34.717", "Ga 4.010 -0.003 34.718", "Ga 0.001 4.005 34.717", "As 2.003 -0.001 36.137", "As 6.010 4.007 36.137", "As 6.016 -0.005 36.137", "As 2.008 4.002 36.137", "Al 2.005 2.001 37.557", "Al 6.012 6.008 37.557", "Ga 2.005 6.008 37.557", "Ga 6.012 2.001 37.558", "As 4.006 2.004 38.977", "As -0.002 6.011 38.977", "As 4.011 6.006 38.978", "As 0.004 1.999 38.977", "Al 0.000 -0.002 40.397", "Al 4.007 4.005 40.398", "Ga 4.007 -0.002 40.398", "Ga 0.000 4.005 40.397", "As 2.001 0.001 41.818", "As 6.008 4.009 41.818", "As 6.013 -0.004 41.818", "As 2.006 4.003 41.817", "Al 2.002 2.002 43.238", "Al 6.010 6.010 43.238", "Ga 2.002 6.010 43.238", "Ga 6.010 2.003 43.238", "As 4.003 2.006 44.658", "As -0.004 6.013 44.658", "As 4.008 6.008 44.658", "As 0.001 2.001 44.658", "Al -0.003 0.000 46.078", "Al 4.004 4.007 46.078", "Ga 4.004 0.000 46.078", "Ga -0.003 4.007 46.078", "As 1.998 0.004 47.498", "As 6.005 4.011 47.498", "As 6.011 -0.001 47.498", "As 2.003 4.006 47.498", "Al 2.001 2.005 48.918", "Al 6.008 6.012 48.918", "Ga 2.001 6.012 48.918", "Ga 6.008 2.005 48.918", "As 4.002 2.008 50.338", "As -0.005 6.015 50.338", "As 4.007 6.010 50.338", "As 0.000 2.002 50.338", "Al -0.002 0.001 51.759", "Al 4.005 4.009 51.759", "Ga 4.006 0.002 51.757", "Ga -0.002 4.008 51.757", "As 2.001 0.003 53.178", "As 6.008 4.012 53.178", "As 6.010 0.000 53.179", "As 2.003 4.006 53.179", "Al 2.003 2.005 54.598", "Al 6.010 6.013 54.598", "Ga 2.003 6.012 54.599", "Ga 6.010 2.006 54.599", "As 4.005 2.007 56.016", "As -0.002 6.013 56.016", "As 4.008 6.010 56.016", "As 0.000 2.003 56.016"], "doped": ["Ga 0.007 -0.008 0.688", "Ga 4.014 3.999 0.689", "Ga 4.014 -0.008 0.686", "Ga 0.007 3.999 0.686", "As 2.011 -0.007 2.103", "As 6.018 4.000 2.103", "As 6.017 -0.010 2.103", "As 2.010 3.997 2.103", "Ga 2.010 1.995 3.519", "Ga 6.018 6.003 3.519", "Ga 2.010 6.003 3.517", "Ga 6.018 1.995 3.517", "As 4.015 1.995 4.934", "As 0.007 6.003 4.934", "As 4.014 6.002 4.934", "As 0.006 1.995 4.934", "Ga 0.007 -0.009 6.350", "Ga 4.014 3.999 6.349", "Ga 4.014 -0.009 6.350", "Ga 0.007 3.999 6.349", "As 2.011 -0.009 7.766", "As 6.017 3.999 7.765", "As 6.017 -0.009 7.766", "As 2.011 3.998 7.765", "Ga 2.011 1.995 9.182", "Ga 6.017 6.002 9.182", "Ga 2.011 6.002 9.181", "Ga 6.017 1.995 9.181", "As 4.014 1.995 10.598", "As 0.007 6.001 10.597", "As 4.014 6.001 10.598", "As 0.006 1.996 10.597", "Ga 0.006 -0.009 12.011", "Ga 4.014 3.998 12.016", "Ga 4.014 -0.009 12.014", "Ga 0.006 3.999 12.015", "As 2.008 -0.009 13.427", "As 6.018 3.999 13.432", "As 6.019 -0.009 13.427", "As 2.009 3.999 13.432", "Ga 2.007 1.993 14.846", "Ga 6.020 6.004 14.846", "Ga 2.007 6.005 14.846", "Ga 6.020 1.993 14.846", "As 4.014 1.988 16.256", "As 0.006 6.005 16.265", "As 4.013 6.009 16.256", "As 0.006 1.993 16.265", "Ga 0.006 -0.009 17.690", "Ga 4.013 3.999 17.659", "Ga 4.014 -0.009 17.686", "Ga 0.007 3.999 17.681", "As 2.011 -0.009 19.103", "As 6.005 4.000 19.077", "As 6.016 -0.008 19.103", "As 2.022 3.998 19.078", "Ga 2.009 2.007 20.514", "Ga 6.018 5.991 20.514", "Ga 2.010 5.990 20.514", "Ga 6.017 2.009 20.513", "As 4.013 1.992 21.940", "As 0.007 5.994 21.912", "As 4.014 6.005 21.941", "As 0.005 2.003 21.912", "Mn 0.006 -0.009 23.356", "Ga 4.014 3.998 23.359", "Ga 4.013 -0.009 23.378", "Ga 0.006 3.999 23.351", "As 2.013 -0.011 24.803", "As 6.017 3.998 24.780", "As 6.013 -0.007 24.803", "As 2.011 3.999 24.780", "Ga 2.022 1.992 26.205", "Ga 6.006 6.005 26.205", "Ga 2.023 6.004 26.208", "Ga 6.004 1.993 26.208", "As 4.011 2.007 27.643", "As 0.005 6.002 27.618", "As 4.016 5.990 27.643", "As 0.007 1.995 27.618", "Al 0.007 -0.009 29.034", "Al 4.014 3.999 29.065", "Ga 4.013 -0.009 29.042", "Ga 0.006 3.999 29.036", "As 2.005 -0.008 30.461", "As 6.023 3.998 30.470", "As 6.022 -0.010 30.461", "As 2.005 3.998 30.470", "Al 2.008 1.993 31.882", "Al 6.020 6.004 31.882", "Ga 2.007 6.005 31.885", "Ga 6.020 1.992 31.885", "As 4.011 1.996 33.301", "As 0.003 6.006 33.306", "As 4.017 6.001 33.301", "As 0.010 1.991 33.306", "Al 0.006 -0.009 34.725", "Al 4.014 3.999 34.719", "Ga 4.014 -0.009 34.721", "Ga 0.006 3.998 34.722", "As 2.009 -0.007 36.142", "As 6.014 4.001 36.140", "As 6.019 -0.011 36.142", "As 2.013 3.996 36.140", "Al 2.010 1.995 37.560", "Al 6.017 6.002 37.560", "Ga 2.010 6.002 37.560", "Ga 6.016 1.995 37.560", "As 4.011 1.998 38.980", "As 0.004 6.005 38.979", "As 4.016 6.000 38.980", "As 0.008 1.993 38.979", "Al 0.006 -0.009 40.397", "Al 4.013 3.999 40.398", "Ga 4.013 -0.009 40.398", "Ga 0.006 3.999 40.397", "As 2.007 -0.006 41.817", "As 6.015 4.001 41.817", "As 6.019 -0.011 41.817", "As 2.012 3.996 41.817", "Al 2.009 1.995 43.235", "Al 6.017 6.003 43.235", "Ga 2.009 6.003 43.235", "Ga 6.017 1.995 43.235", "As 4.011 1.998 44.654", "As 0.003 6.005 44.654", "As 4.016 6.000 44.654", "As 0.008 1.993 44.654", "Al 0.006 -0.008 46.073", "Al 4.013 3.999 46.073", "Ga 4.013 -0.008 46.072", "Ga 0.006 3.999 46.073", "As 2.007 -0.006 47.492", "As 6.015 4.001 47.492", "As 6.019 -0.011 47.492", "As 2.012 3.997 47.492", "Al 2.010 1.995 48.910", "Al 6.017 6.003 48.910", "Ga 2.010 6.003 48.910", "Ga 6.017 1.995 48.910", "As 4.011 1.998 50.329", "As 0.004 6.006 50.329", "As 4.015 6.000 50.329", "As 0.008 1.992 50.329", "Al 0.006 -0.008 51.749", "Al 4.013 3.999 51.749", "Ga 4.013 -0.008 51.746", "Ga 0.006 3.999 51.746", "As 2.009 -0.006 53.167", "As 6.017 4.001 53.167", "As 6.018 -0.011 53.167", "As 2.011 3.997 53.167", "Al 2.010 1.995 54.585", "Al 6.017 6.003 54.585", "Ga 2.010 6.003 54.585", "Ga 6.017 1.995 54.585", "As 4.013 1.997 56.002", "As 0.006 6.004 56.002", "As 4.014 6.001 56.002", "As 0.007 1.994 56.002"]}, "run_times": ["r²SCAN relaxation in our DFT code (160 atoms): 239 s on 16 vCPUs (AMD EPYC).", "search of the dopant's sites with the learned potential PET-MAD (160 atoms): 160 s on 16 vCPUs (Intel Xeon).", "r²SCAN relaxation in our DFT code, 20 runs (160 atoms): 414 to 730 s each on 32 vCPUs (AMD EPYC).", "r²SCAN single point in our DFT code, 12 runs (2 to 160 atoms): 5 to 254 s each on 16 vCPUs (AMD EPYC).", "r²SCAN single point in our DFT code, 8 runs (160 atoms): 611 to 834 s each on 60 vCPUs (Intel Xeon).", "r²SCAN single point in our DFT code (160 atoms): 361 s on 32 vCPUs (AMD EPYC).", "HSE06 single point in our DFT code, 2 runs (160 atoms): 181 to 202 s each on 32 vCPUs (AMD EPYC).", "HSE06 single point in our DFT code, 8 runs (160 atoms): 297 to 1,640 s each on 60 vCPUs (AMD EPYC, Intel Xeon).", "r²SCAN band edges of a bulk crystal in our DFT code, 4 runs (2 to 8 atoms): 2 to 16 s each on 16 vCPUs (AMD EPYC).", "HSE06 band edges of a bulk crystal in our DFT code, 2 runs (2 to 8 atoms): 8 to 33 s each on 16 vCPUs (AMD EPYC)."]}